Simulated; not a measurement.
{"formula": "Sr3Ta6Si4O26", "space_group": "P-62m", "property": "effective masses", "method": {"name": "r²SCAN without spin–orbit coupling or phonons, as the bare bands' conductivity masses, averaged over each edge's carriers at 300 K", "program": "The DFT code and BoltzTraP2 26.3.1", "known_error": "We have no test on bands as narrow as its holes', whose masses depend strongly on the functional, and whose real carriers often hop as small polarons, while in our tests the electrons' masses of 12 semiconductors were 8% off HSE06's."}, "notes": ["A carrier's mass is the harmonic mean over directions.", "The distance to the next band is the least at one k-point, among the states within 0.1 eV of the edge.", "Spin–orbit coupling on its heavy atoms can change the masses markedly.", "The remaining notes are on the crystal's structure and ground state.", "In a wide-gap oxide of Ti, V, Nb, Ta, Mo or W, the gap in r²SCAN is typically 0 to 15% below the measured edge of absorption, by our tests."], "structure": {"cell": {"a": 8.932, "c": 7.633}, "sites": [["Sr", "3f", 0.3993, 0, 0], ["Ta", "6i", 0.7616, 0, 0.255], ["Si", "4h", "1/3", "2/3", 0.2891], ["O", "2d", "1/3", "2/3", 0.5], ["O", "3f", 0.7848, 0, 0], ["O", "3g", 0.713, 0, 0.5], ["O", "6i", 0.187, 0, 0.2713], ["O", "12l", 0.1774, 0.6868, 0.2061]], "relaxed_in": "r²SCAN", "starting_structure": "a measured one from the Crystallography Open Database"}, "values": {"electron_mass_mₑ": 1.2, "electron_masses_by_direction_mₑ": {"in the ab plane": 45, "along c": 0.4}, "electron_density_of_states_mass_mₑ": 4.0, "effective_density_of_conduction_states_at_300_K_per_cm3": 2e+20, "conduction_bottom_at": "Γ", "distance_to_the_next_conduction_band_eV": 0.26, "hole_mass_mₑ": 13, "hole_masses_by_direction_mₑ": {"in the ab plane": 42, "along c": 5.3}, "hole_density_of_states_mass_mₑ": 17, "effective_density_of_valence_states_at_300_K_per_cm3": 1.8e+21, "valence_top_at": "Γ", "distance_to_the_next_valence_band_eV": 0.0}, "ground_state": {"method": "r²SCAN", "program": "dft", "energy_above_hull_meV_per_atom": 5, "magnetic_order": "none"}, "notes_on_the_results": {"notes": ["Two bands meet at the valence top."]}, "run_times": {"this_property": ["r²SCAN single point with band energies, 5 runs (39 atoms, 3×3×3 k-mesh): from 24 s (bands at 20 k-points) to 2.1 min (bands at 320 k-points) on 16 vCPUs (AMD EPYC), summing to 7.2 min.", "BoltzTraP2, band interpolation and Boltzmann transport (39 atoms, 12 bands, 252 irreducible k-points): 5 s on 4 vCPUs (AMD EPYC).", "Together these used 1.9 vCPU-hours."]}}